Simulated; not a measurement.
{"fragment": "cyclo[CH(SiI)CHCHCHCH]", "formula": "SiC5H5I", "face": "C54-TiSi₂(111)", "about": "Part of a network of reactions for the thermal atomic layer deposition of TiSi2 on itself. The slab was cut from the crystal at rev-vdW-DF2's lattice (a = 4.805, b = 8.267, c = 8.541 Å), and is 6.9 Å thick, with its lowest 42% of atoms held and Si outermost. In rev-vdW-DF2 it had the lowest surface energy of 26 endings of 9 low-index faces that aren't polar, each in its smallest cell, at chemical potentials midway between those of the film's equilibria with its two neighbouring solids. In rev-vdW-DF2's tests of this slab with Cl, CO and an adatom, a finer k-mesh than the energies' moved an energy of adsorption by up to 0.01 eV (1.1%), a wider cell (where the site was the same) by 0.006 eV (0.5%), and more held layers by 0.04 eV (3.5%), where the percentages are of those energies' mean size. The film is taken to be this form of the crystal, though it may grow in another, or be amorphous.", "method": "Plane-wave PAW DFT. rev-vdW-DF2 made the structures and vibrations, from starts that learned potentials proposed, and r²SCAN+rVV10, optB88-vdW and RPBE are single points on those structures. optB88-vdW is close kin to rev-vdW-DF2, so their agreement shows little, and RPBE has no dispersion, so it binds large fragments too weakly. A star marks what is adsorbed. Each fragment is alone in its cell on a clean face, where a film that grows is crowded and rough. Energies are electronic, with no zero-point energy unless they say so. The slab is Ti24Si48, with its lowest 30 atoms held, in a cell of 1.36 nm² by 25 Å, with a dipole correction. Its k-mesh is 2×2 shifted for structures and 3×3 for energies, which are extrapolated from a Gaussian smearing of 0.2 eV. Each energy had a search for lower electronic states. rev-vdW-DF2's also tested for a magnet, and the other methods have spin only where it found one. Free molecules and solids were relaxed in rev-vdW-DF2 too, in cells and meshes of their own, and each method has one cutoff for them and the slab. Atoms count as bonded within 1.22 times the sum of their covalent radii plus 0.1 Å, and hollows of different stacking aren't told apart. Wavenumbers are with the slab held still, so by the reduced mass the stretch of a bond to one of its atoms is too low, by up to about half where that atom is much the lighter.", "search": "The learned potential PET-MAD relaxed 112 starts, which were made by docking it at random sites. It then tried 96 changes to the lowest. Another learned potential relaxed 144 more starts. DFT relaxed 5 of the proposed structures.", "known_errors": ["Against 9 binding energies of H, O and small molecules on Ru, Rh and Ir, derived from measurements, the mean absolute error was 0.33 eV (29% of the mean size) in rev-vdW-DF2, 0.49 (43%) in r²SCAN+rVV10, 0.33 (29%) in optB88-vdW and 0.29 (25%) in RPBE. In rev-vdW-DF2, all of them were too strong. RPBE's error is mostly that of NH₃ and two alkanes, which it binds too weakly or not at all. In rev-vdW-DF2, 7 differences between them of over 0.2 eV (0.61 on average) were 25% off, and 100% had the right sign. So rev-vdW-DF2 missed our pass mark (0.2 eV and 25%, with differences under 50% off and 85% right in sign). Trends between faces are barely tested. No measured case had a halogen, a precursor or a large ligand, or was on Mo or a compound.", "A random 75 early fragments were searched again, about three times as hard and from another seed. In rev-vdW-DF2 that found a state over 0.1 eV lower (3% of a mean formation energy) in 6 of them, by at most 0.8 eV. The larger ones among them had had about 50 to 65 starts on PET-MAD, where later ones have 112."], "first_starts_that_became_something_else_on_PET-MAD": {"cyclo[CH(Si)CHCHCHCH]* + I*": 18, "[I][Si]1[CH]2[CH][CH][CH][CH]21*": 16, "[CH]1[CH][CH]2[Si][CH]2[CH]1* + I*": 6, "cyclo[CCH(SiI)CHCHCH]* + H*": 2, "others": 2}, "formation_energy_eV": {"reaction": "HI(g) + SiH4(g) + 5 CH4(g) → cyclo[CH(SiI)CHCHCHCH]* + 10 H2(g)", "rev-vdW-DF2": 4.33, "r²SCAN+rVV10": 5.17, "optB88-vdW": 4.33, "RPBE": 6.18, "range": "1.85 eV, 37% of their mean size (0.84 eV without RPBE)", "signs": "agree"}, "in_rev-vdW-DF2": {"bonded": "Si to 1 Si and 1 Ti", "bonds_to_the_slab_Å": {"Si2–Si(s)": [2.49], "Si2–Ti(s)": [2.5]}, "own_bonds_Å": {"I1–Si2": 2.58, "Si2–C3": 1.99, "C3–C5": 1.48, "C5–C7": 1.37, "C7–C9": 1.44, "C3–C11": 1.47, "C9–C11": 1.39}, "bader_charge_e": -0.22, "bader_charges_e": {"I1": -0.46, "Si2": 0.75, "C3": -0.54, "C5": -0.08, "C7": -0.03, "C9": -0.06, "C11": -0.1}, "work_function_eV": {"clean": 4.68, "with_it": 4.41}, "d_band_centre_of_the_bonded_atoms_when_clean_eV": 1.13, "largest_move_of_a_slab_atom_Å": 0.09, "wavenumbers_cm-1": "28 37 41 69 76 104 126 165 187 215 308 407 559 652 731 768 809 812 864 887 912 955 982 1039 1070 1100 1214 1282 1378 1396 1498 3028 3107 3122 3128 3144", "poses_and_their_eV_above_it_on_the_structures_mesh": [["Si to 1 Si and 1 Ti", 0.0], ["Si to 1 Si and 1 Ti; C to 1 Si (×2)", 0.09], ["Si to 1 Si and 1 Ti", 0.15], ["Si to 2 Si and 1 Ti; C to 1 Si (×2)", 0.35]], "structure_Å": "I1 0.00 0.00 2.66; Si2 -1.89 -1.18 1.36; C3 -2.50 -2.28 2.90; H4 -1.58 -2.63 3.37; C5 -3.31 -1.22 3.55; H6 -2.89 -0.32 4.01; C7 -4.64 -1.53 3.42; H8 -5.48 -0.92 3.74; C9 -4.76 -2.81 2.78; H10 -5.69 -3.33 2.57; C11 -3.49 -3.28 2.46; H12 -3.24 -4.25 2.04; Ti(s) -2.74 -0.69 -0.94; Si(s) -0.79 -2.28 -0.58"}, "doubts": ["Some of these results are doubtful; see the notes after them."], "notes_on_the_results": {"doubts": ["In DFT 1 of its 5 starts didn't stay whole, and the lowest of those became cyclo[CH(Si)CHCHCHCH]* + I*, so this minimum may be a high and short-lived one, whose energy is no guide to how strongly the face binds it."]}, "run_times": ["a search for a fragment's poses with the learned potential PET-MAD (84 atoms): 843 s on 16 vCPUs (AMD EPYC).", "relaxations with a learned potential, and not DFT (84 atoms): 11 s on one shared H100.", "rev-vdW-DF2 relaxation of a slab, 6 runs (72 to 84 atoms): 25 to 316 s each on 16 vCPUs (AMD EPYC).", "rev-vdW-DF2 single point on a slab, with a search for lower electronic states, 4 runs (72 to 84 atoms): 14 to 364 s each on 16 vCPUs (AMD EPYC).", "r²SCAN+rVV10 single point on a slab, with a search for lower electronic states, 2 runs (72 to 84 atoms): 85 to 154 s each on 16 vCPUs (AMD EPYC).", "optB88-vdW single point on a slab, with a search for lower electronic states, 2 runs (72 to 84 atoms): 27 to 56 s each on 16 vCPUs (AMD EPYC).", "RPBE single point on a slab, with a search for lower electronic states, 2 runs (72 to 84 atoms): 19 to 42 s each on 16 vCPUs (AMD EPYC).", "rev-vdW-DF2 force constants of an adsorbate by finite differences in the DFT code, 2 runs (84 atoms): 612 to 837 s each on 16 vCPUs (AMD EPYC)."]}